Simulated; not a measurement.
{"formula": "MgAuGa", "space_group": "P-62m", "property": "Seebeck coefficient against doping and temperature", "of": {"carriers": "holes"}, "method": {"name": "Boltzmann equation at a constant relaxation time, on HSE06's bands with spin–orbit coupling, as our own script fitted them to its levels and r²SCAN's", "program": "The DFT code and BoltzTraP2 26.3.1", "known_error": "In our tests on five undoped semimetals at 300 K, it had the wrong sign in two, and missed the measured coefficients by 8 to 79 μV/K, while it gave another, Fe₂VAl, a false gap of about 1 eV. In later tests with the DFT code on ScAs and WSi₂, whose bands overlap by over 1 eV, it had the right signs, and missed their small coefficients by up to 7 μV/K. Our only test on a doped crystal whose bands overlap by over 0.1 eV in r²SCAN was Cu₃SbSe₄, which is really a semiconductor, and there it missed measured coefficients by up to 370 μV/K."}, "notes": ["Each mass is that of one parabolic band with as many holes and the same conductivity or Seebeck coefficient. Those are of the holes alone, and count the undoped crystal's own among them. The Seebeck mass is null where no such band was found.", "The values without an axis are for grains of all orientations side by side.", "While one sign of carrier conducts, the coefficient depends on how the relaxation time changes with energy, and not on its length. The second set of values has scattering in proportion to the density of states, which in doped crystals missed measurements by more, nearly always falling short, and sometimes had the wrong sign. Among undoped semimetals it had the measured sign in CoSi, NbP, NbAs, TaAs and ScAs, but on r²SCAN's bands not in Fe₂VAl.", "Doping only moves the Fermi level in the static crystal's bands, which is crude at 10²¹ per cm³. Phonon drag and polarons are left out, and whether the crystal can be so doped or so heated isn't calculated."], "caution": "Some of these results are doubtful; see the notes after them.", "values": {"seebeck_coefficient_microvolt_per_K": null}, "structure": {"cell": {"a": 7.362, "c": 3.391}, "sites": [["Mg", "3f", 0.3824, 0, 0], ["Au", "1a", 0, 0, 0], ["Au", "2d", "1/3", "2/3", 0.5], ["Ga", "3g", 0.7177, 0, 0.5]], "relaxed_in": "r²SCAN", "starting_structure": "a measured one from the Crystallography Open Database"}, "ground_state": {"method": "r²SCAN", "program": "dft", "energy_above_hull_meV_per_atom": 0, "magnetic_order": "none"}, "notes_on_the_results": {"notes": ["The interpolation misses further points by about 15 meV, which is more than our check allows. So the figures are only a guide, and aren't counted as this crystal's values.", "The bands are r²SCAN's, corrected by a fit to HSE06's own levels at 63 k-points. Near the edges the fit misses a point that is left out of it by about 23 meV, on average.", "The bands have an overlap of 3.34 eV, against an overlap of 3.02 eV in r²SCAN with spin–orbit coupling. A narrow gap or an overlap can change much with the method, and these results with it. HSE06 was made self-consistent on a thin k-mesh, which can widen a narrow gap by about 0.05 eV.", "Within 0.3 eV of their top, the valence bands have maxima at a point near k = (0, 0, 0.06) (2 valleys). Here k is in the reciprocal axes of the conventional cell. Near the valence band's top the fit misses one of HSE06's own levels by 28 meV, so a valley there may be only the fit's, and the holes' masses and coefficients may be well off. Valleys with a barrier of under 15 meV between them count as one.", "BoltzTraP2 interpolated the bands from 681 k-points that symmetry leaves distinct, and misses further points in and around the overlap by about 15 meV.", "If the real crystal has a gap, even HSE06 may leave it too narrow or closed, since the structure was relaxed without one, which can move the bonds that set it.", "The undoped crystal's own electrons and holes change the coefficient by 10 μV/K or more up to 10²¹ per cm³ at 300 K, up to 10²¹ at 600 K and up to 10²¹ at 900 K, and the second set's often at heavier doping and lower temperature too. Those values, of which some even have their sign reversed, hang on the overlap, and on giving electrons and holes the same relaxation time.", "The undoped values hang on the overlap, and the coefficient above all on the assumption that electrons and holes have the same relaxation time.", "The highest power factor is sought among the dopings of 10¹⁷ to 10²¹ per cm³ that give the coefficient the carriers' own sign, and leave the Fermi level within 0.5 eV of the overlap. At 600 and 900 K there is no such doping. At 300 K its coefficient is under 100 μV/K in size, so the carriers' own conduction of heat would leave a poor thermoelectric."]}, "run_times": {"this_property": ["r²SCAN+SOC single point with band energies, 12 runs (9 atoms, 432 k-points): from 22 s (bands at 9 k-points) to 49 s (bands at 82 k-points) on 16 vCPUs (AMD EPYC), summing to 7.5 min.", "Gaussian-process model of a hybrid's correction to the bands, 5 runs: 2 s each on 4 vCPUs (AMD EPYC), summing to 10 s.", "HSE06+SOC single point with band energies, 5 runs (9 atoms, 45 k-points, light settings): from 5.3 min (bands at 9 k-points) to 6.7 min (bands at 12 k-points) on 16 vCPUs (AMD EPYC), summing to 30 min.", "BoltzTraP2, band interpolation and Boltzmann transport (9 atoms, 24 bands, 681 irreducible k-points): 38 s on 4 vCPUs (AMD EPYC).", "BoltzTraP2, band interpolation and search for valleys (9 atoms, 24 bands, 681 irreducible k-points): 26 s on 4 vCPUs (AMD EPYC).", "Together these used 10 vCPU-hours."]}}